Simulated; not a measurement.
{"formula": "La4Ga2C", "space_group": "I4/mmm", "property": "orbital make-up of the electronic states", "method": {"name": "r²SCAN, with Löwdin's projections of the states", "program": "our DFT code", "known_error": "In our tests on 61 crystals, our DFT code and VASP agreed within 0.05 eV on a centre and 1 point on a share nine times in ten, but another choice of orbitals often changes a share by 10 to 60% of itself, and typically moves a centre by 0.1 eV, or by 0.3 for an early metal's d and 0.7 for a metal's p."}, "notes": ["Our DFT code projects the states on free atoms' orbitals, made orthogonal by Löwdin's method, and our own script averages over energy, so counts and shares are approximate.", "A shell's centre is the mean energy of the middle 80% of its filled states, over all its element's atoms, and its marks are the means around their 10% and 90% points. Its count includes its share of the bonds, so a formally empty shell has one too.", "Energies are from the Fermi level, and states are counted down to −12 eV, or −17 for La 5d, Ga 4s, Ga 4p and C 2p. A shell may have gaps between its marks, so its centre is a mean and needn't be a level. Weight in a distant band can pull a mark far out, and the centre too.", "Densities of states are of both spins, and are converged to about 5%, except beside narrow peaks and in dips. Those at the Fermi level are averaged over about 0.1 eV, so beside a steep edge they take in its tail.", "The rest of the states lies in shells that aren't named, such as most elements' outer s, or in no orbital, as between the atoms. Most metals' empty p shells aren't projected on, so their neighbours' counts and shares take in part of that weight.", "The d shell of La is wide enough to take in part of the neighbours' states, so its weight in the filled states and at the Fermi level can be too high.", "The f shell of La is empty in the free atom, so its count is mixed in from other states, and its weight in the filled states and at the Fermi level depends much on the projection."], "caution": "The crystal's structure or ground state is in some doubt; see the notes after the results.", "structure": {"cell": {"a": 5.289, "c": 14.682}, "sites": [["La", "4c", 0, 0.5, 0], ["La", "4e", 0, 0, 0.1745], ["Ga", "4e", 0, 0, 0.3802], ["C", "2a", 0, 0, 0]], "relaxed_in": "r²SCAN", "starting_structure": "a calculated one from the Alexandria database"}, "values": {"filled_shells": {"La 5d": {"electrons_per_atom": 2.0, "centre_eV": null, "lower_mark_eV": null, "upper_mark_eV": -0.5}, "La 4f": {"electrons_per_atom": 0.2, "centre_eV": -1.11, "lower_mark_eV": -4.1, "upper_mark_eV": -0.3}, "Ga 4s": {"electrons_per_atom": 1.3, "centre_eV": -5.62, "lower_mark_eV": -6.2, "upper_mark_eV": -4.7}, "Ga 4p": {"electrons_per_atom": 2.2, "centre_eV": -1.07, "lower_mark_eV": -2.7, "upper_mark_eV": -0.4}, "C 2p": {"electrons_per_atom": 3.1, "centre_eV": -1.66, "lower_mark_eV": -2.8, "upper_mark_eV": -0.6}}, "states_at_the_fermi_level_per_eV_per_atom": 0.12, "mean_states_per_eV_per_atom_in_ranges_from_the_fermi_level": {"−1.5 to 0 eV": 1.03, "−0.3 to 0 eV": 0.3, "0 to 0.3 eV": 0.11, "0 to 1.5 eV": 0.87}, "shares_at_the_fermi_level_percent": {"La 5d": 58, "Ga 4p": 24, "La 4f": 7, "C 2p": 6, "the rest": 4}, "states_at_the_fermi_level_per_eV_per_atom_of_its_element": {"La 5d": 0.12, "La 4f": 0.015, "Ga 4s": 0.001, "Ga 4p": 0.096, "C 2p": 0.052}}, "ground_state": {"method": "r²SCAN", "program": "our DFT code", "energy_above_hull_meV_per_atom": 77, "magnetic_order": "none"}, "notes_on_the_results": {"notes": ["Part of La 5d lies far down, among the s bands, which pull its lower mark down to −6.6 eV, and can pull its centre too, which comes out at −1.78 eV, so neither is given as a value.", "Within 1.5 eV of the Fermi level the density of states, per eV and atom and averaged over about 0.1 eV, is highest (2.01) at the upper end of that range. Within 1.5 eV of the Fermi level it is lowest (0.080) at +0.05 eV.", "The remaining notes are on the crystal's structure and ground state.", "The ground state's bands, in r²SCAN, touch or overlap only slightly, and that functional can close a real gap."]}, "run_times": {"this_property": ["Our DFT code, r²SCAN single point with density of states (7 atoms, 7×7×7 k-mesh, 13×13×13 k-mesh for the density of states): 28 s on 16 vCPUs (Intel Xeon)."]}}